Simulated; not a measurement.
{"title": "A matched pair for the selective deposition of HfO₂: Hf(NMe₂)₄, with AcOH as the inhibitor, on oxidised Co and on HfO₂", "precursor": "Hf(NMe₂)₄ [tetrakis(dimethylamido)hafnium]", "inhibitor": "AcOH [acetic acid]", "co-reactant": "H₂O [water]", "series": ["Selective deposition: Hf(NMe₂)₄ [tetrakis(dimethylamido)hafnium], after AcOH [acetic acid], on two surfaces. The first is each member in turn, and the second is amorphous HfO₂ with 6.7 OH per nm²", "Selective deposition: Hf(NMe₂)₄ [tetrakis(dimethylamido)hafnium], after each inhibitor, on two surfaces. The first is wurtzite CoO(0001) with 5.7 bridging OH per nm² (a model of cobalt's native oxide), and the second is amorphous HfO₂ with 6.7 OH per nm²"], "method": "Plane-wave PAW DFT, on periodic slabs. Learned potentials quenched any glass and proposed the poses and paths, and r²SCAN+rVV10 refined the lowest, so it gives the structures, bond lengths and charges. The other functionals' energies are single points on those structures, with hybrids only where the slab has a gap. A lower pose or path may exist, and only a few sorts of first reaction were searched. On a layer those were up to three sorts at what is left of the surface, and one attack on the inhibitor.", "known_errors": "Such calculations failed our test of whether they predict a measured selectivity. A kinetic rule, which we fixed beforehand, turned their energies into a call of growth on one surface, on the other, or with no selectivity. It was right for 22 of 50 published cases (44%), where always saying “no selectivity” is right for 25. Of the 25 selective cases it got 6 and had 3 backwards, and it called 9 of the other 25 selective. Where all the functionals agreed it was right for 19 of 38. On 24 further cases it got 11, as does that same guess. This tests the slabs, the energies and that rule together, and says nothing of any one energy's accuracy. The simpler comparisons of rates that are given here weren't tested themselves, and neither they nor the methods' agreement should be read as a forecast of whether or where a film grows. Each surface is one small, ideal patch, which is taken to stay as it is. A rate is that of the most reactive site that was found, however scarce, so a face with few such sites can seem as reactive as one with many. Steps, grain boundaries, dirt, later reactions, the precursor's decomposition in the gas and the growth of nuclei are left out, so a ratio of first steps' rates isn't a film's selectivity. This method's transition states missed our check against measurements: r²SCAN+rVV10 put 18 of 19, mostly of small molecules on silicon and metals, lower against the gas than experiments do, and was off by 0.38 eV on average (76% of their mean size, or 3.7 decades in a rate at 250 °C), and rev-vdW-DF2 by 0.30 eV (59%). A second check judged r²SCAN+rVV10's mean errors by pass marks that we fixed beforehand. Its measurements are mostly of small molecules, and its desorptions mostly of weakly bound ones, near 200 K. The 55 free-energy barriers to desorption from metals were 22% off, mostly too high, which passes, but is no better than guessing one value for all (rev-vdW-DF2 was 30% off, mostly too low, and misses). Without Au and Ag r²SCAN+rVV10's error is 32%, which would miss. The 31 on bare oxides and graphite were 18% off, which passes (rev-vdW-DF2 was 29% off, and misses). The 20 prefactors of desorption were 1.5 decades off, mostly too high, which only just passes, but is no better than guessing one value for all. The 16 free-energy barriers to a first reaction on metals were 26% off, mostly too low, which misses (rev-vdW-DF2 was 26% off, mostly too low, and misses). The 14 free-energy barriers to a layer's decomposition on metals were 51% off, mostly too high, which misses, and is no better than guessing one value for all (rev-vdW-DF2 was 50% off, and misses). The worst was four times too high, in a perfect layer that left its fragments no free site, and 3 more layers gave no value. The 10 chances that a precursor reacts at a collision were 4.2 decades off, too high in 8, which misses, and is no better than guessing one value for all (rev-vdW-DF2 was 4.0 decades off, too high in 8, and misses). About half of those references are our estimates from the dose that saturates a face, whereas the calculation is for its best site. The 12 chances that H₂ or CH₄ reacts at a collision with a metal were 1.6 decades off, too high in 12, which passes (rev-vdW-DF2 was 1.0 decades off, too high in 10, and passes). The 43 full layers' densities were 27% off, which misses. On metals the outcome was right for 42 of 43 molecules that react on heating, and 18 of 27 that leave whole, which misses. Another 5 of its slowest cases hadn't ended. No rate was checked for a precursor of Mo, Ru or Hf, on a native oxide, or for any precursor on a layer. On the cobalt oxide, rev-vdW-DF2 and optB88-vdW nearly close the slab's gap (to 0.1 and 0.2 eV, against 0.9 in r²SCAN+rVV10 and 2.6 in HSE06-D3(BJ)), so their values there deserve less trust. For two layers' loss by heat they put the products 0.4 to 1.1 eV (18 to 36%) below r²SCAN+rVV10's, where HSE06-D3(BJ) put them 0.3 eV above.", "definitions": "Energies are electronic ones, in eV, with no zero-point term. A binding energy, a top and a reaction energy count from the surface and the molecule apart, and are negative where they lie lower. A reaction's top is its highest saddle, or what stands in for one, and its products may lie higher still. Its barrier is that top above the whole molecule's bound state, as it's given. No barrier was searched between that state and the gas or a path's start, so the desorption barrier is taken as the binding's size. A reaction's values are those of the site where its path was followed, and its product may lie lower at another. A table of the fastest reaction's rates takes each method's own fastest at each temperature. But on a layer each reaction's way in from the gas was followed too, and gives the top where it's the harder step. A layer's loss counts from the intact layer, with any co-reactant apart. It's that of one of the better-held molecules, so a weaker one may go sooner, and the last ones later. A method that has no value for it is given r²SCAN+rVV10's in the fates. Those and the uptakes are a freshly dosed layer's, before any co-reactant. A star marks what is bound to the surface, and ·H a molecule or ligand that has taken up a hydrogen.", "rates": {"about": "Rates are by transition-state theory, from each named method's energies on r²SCAN+rVV10's structures, with a value for each temperature. The spread is the range of the methods' logarithms. rev-vdW-DF2 and optB88-vdW are close kin, so their agreement shows little. Gases are ideal, with their translation, rigid rotation, symmetry number and spin. Calculated vibrations are r²SCAN+rVV10's harmonic ones, of the whole molecule and of the surface's light atoms that it engages. A small imaginary one counts as real, and any under 50 cm⁻¹ is raised to that. Estimated vibrations come from a rule of ours, which turns a gas's rigid motions into soft vibrations and is fitted to calculated ones, so their prefactors are only typical ones. On 919 calculated states, most of them outside that fit, it misses the free energy's thermal part by 12% on average (about 13-fold in a rate at 280 °C), and by far more with bulky ligands, so it's shifted to match a like calculated state where there is one. For a bulky precursor that is bonded or reacting on an insulator's layer, that shift instead comes from fits of ours to how tightly its structure is held, made on about 4,000 calculated states. With each face left out in turn, they miss those states' thermal part by 5% on average (about threefold in a rate at 250 °C). They're less sure in the most crowded states, and at a top that is no saddle. Every site is taken to cover 0.2 nm², to match the calculated one, to ignore its neighbours and to trap each molecule that strikes it while it's empty. Desorption follows from that by detailed balance. “At once” marks a constant over kT/h, about 10¹³ s⁻¹, where this theory fails and no spread is given. A reaction's rate is how fast an unreacted site is converted for good, if that were its only reaction. A product can fall back until its by-product leaves, or until a further step uses it up, which is assumed to take a second. Only the time that a site spends unreacted is counted, so a rate can exceed that step's. A reaction with no barrier, whose product lies below the bound molecule, is taken straight from the gas, with no wait as that molecule, so its rate is an upper limit. A layer's group that leaves as a molecule counts as lost only once it's in the gas. The rate includes the wait for a molecule, so it can't exceed the collisions, and methods that all reach that limit may still differ on the barrier. Tunnelling, other conformers and a weakly bound molecule's free gliding are left out, so the spread isn't the whole error. These are single steps on an ideal face, and not rates of growth.", "celsius": [150, 250, 350], "pressures_Pa": {"precursor": 10, "inhibitor": 100, "co-reactant": 100}}, "surfaces": {"oxidised Co": {"is": "wurtzite CoO(0001) with 5.7 bridging OH per nm² (a model of cobalt's native oxide)", "note": "A real native oxide is disordered, has the metal beneath it, and is closer to Co(OH)₂ and rock-salt CoO, whose Co has six bonds. Wurtzite stands in for those because a rock-salt slab had several orbital states within about 0.1 eV, between which repeated runs differed. No Hubbard U is applied to Co.", "slab's_band_edges_from_the_vacuum_eV": {"r²SCAN+rVV10": {"highest_filled": -4.19, "lowest_empty": -3.25}, "HSE06-D3(BJ)": {"highest_filled": -5.26, "lowest_empty": -2.65}}}, "HfO₂": {"is": "amorphous HfO₂ with 6.7 OH per nm²", "note": "This is one patch of 1.2 nm² of one glass, whose sites differ from each other and from other patches'.", "slab's_band_edges_from_the_vacuum_eV": {"r²SCAN+rVV10": {"highest_filled": -5.69, "lowest_empty": -1.4}, "HSE06-D3(BJ)": {"highest_filled": -6.39, "lowest_empty": -1.07}}}}, "precursor_on_the_clean_surfaces": {"HfO₂": {"cell": "1.19 nm², 105 atoms before the gas, 1×1 k-points and 540 eV", "doubts": ["Some of these results are doubtful; see the notes after them."], "whole_molecule": {"held_by": "1 bond between its Hf and the face's O, 1 bond between its N and the face's Hf and 1 hydrogen bond between its N and the face's H", "shortest_distances_Å": {"its Hf to the face's O": 2.13, "its N to the face's Hf": 2.33, "its N to the face's H": 1.88}, "its_most_stretched_bond": "Hf–N, by 11%", "bader_charge_of_the_bound_molecule_e": 0.07, "binding_energy_eV": {"r²SCAN+rVV10": -2.19, "rev-vdW-DF2": -1.83, "optB88-vdW": -2.14, "HSE06-D3(BJ)": -2.18, "ωB97M-V": -2.24, "spread": "0.41 eV (19%)"}, "vibrations": "calculated", "desorption": {"log10_rate_constant_per_second": {"r²SCAN+rVV10": [-2.5, 2.2, 5.5], "rev-vdW-DF2": [1.7, 5.7, 8.3], "optB88-vdW": [-1.9, 2.7, 5.9], "HSE06-D3(BJ)": [-2.4, 2.3, 5.5], "ωB97M-V": [-3.2, 1.7, 5.0], "spread": [4.9, 4.0]}}}, "fastest_reaction_by_r²SCAN+rVV10_at_250_C": {"equation": "O–H* + Hf(NMe₂)₄ → O–Hf(NMe₂)₃* + HNMe₂", "doubts": ["Some of these results are doubtful; see the notes after them."], "sort": "exchange of its NMe₂ with the face's O–H", "lengths_at_its_top_Å": {"O–H, parting": 1.1, "H–N, forming": 1.5, "Hf–O, forming": 2.56}, "barrier_eV": {"r²SCAN+rVV10": 0.13, "rev-vdW-DF2": 0.16, "optB88-vdW": 0.12, "HSE06-D3(BJ)": 0.13, "ωB97M-V": 0.11, "spread": "0.05 eV (38%)"}, "desorption_barrier_of_the_by_product_eV": {"r²SCAN+rVV10": 1.08, "rev-vdW-DF2": 0.94, "optB88-vdW": 1.08, "HSE06-D3(BJ)": 0.92, "ωB97M-V": 1.17, "spread": "0.25 eV (23%)"}, "vibrations": "calculated and estimated", "notes_on_the_results": {"doubts": ["Another proposed path, which might be lower, came to nothing in DFT."]}}, "log10_rate_of_the_fastest_reaction_per_site_per_second": {"r²SCAN+rVV10": [4.1, 4.1, 4.0], "rev-vdW-DF2": [4.1, 4.1, 3.9], "optB88-vdW": [4.1, 4.1, 4.0], "HSE06-D3(BJ)": [4.1, 4.1, 4.0], "ωB97M-V": [4.1, 4.1, 4.0], "spread": [0.0, 0.0, 0.1]}, "other_reactions": [{"equation": "Hf(NMe₂)₄ → HfC₈H₂₄N₄(H)*, with what it took from the face in brackets", "no_result": "DFT followed it, but its top, its product or its rate was unsound, so its values are left out. As calculated it wasn't clearly faster than those that are given, though it might be."}, {"equation": "Hf(NMe₂)₄ → Hf(NMe₂)₃* + NMe₂*", "no_result": "DFT followed it, but its top, its product or its rate was unsound, so its values are left out. As calculated it wasn't clearly faster than those that are given, though it might be."}], "notes_on_the_results": {"doubts": ["The face has rearranged under the bound molecule, in that 1 of its Hf–O bonds parted. The binding includes that, and no barrier to it was searched for."]}}, "oxidised Co": "It isn't given here."}, "inhibitor_on_the_clean_surfaces": {"oxidised Co": {"cell": "1.40 nm², 120 atoms before the gas, 1×1 k-points and 540 eV", "whole_molecule": {"held_by": "1 hydrogen bond between its H and the face's O and 1 hydrogen bond between its O and the face's H", "shortest_distances_Å": {"its H to the face's O": 1.58, "its O to the face's H": 1.8}, "its_most_stretched_bond": "O–H, by 6%", "bader_charge_of_the_bound_molecule_e": -0.06, "binding_energy_eV": {"r²SCAN+rVV10": -0.83, "rev-vdW-DF2": -0.67, "optB88-vdW": -0.78, "HSE06-D3(BJ)": -0.8, "spread": "0.16 eV (19%)"}, "vibrations": "calculated", "desorption": {"log10_prefactor_per_second_at_250_C": 17.3, "log10_rate_constant_per_second": {"r²SCAN+rVV10": [8.3, 10.1, 11.2], "rev-vdW-DF2": [10.1, 11.5, 12.5], "optB88-vdW": [8.9, 10.5, 11.6], "HSE06-D3(BJ)": [8.7, 10.3, 11.5], "spread": [1.8, 1.4, 1.3]}}}, "fastest_reaction_by_r²SCAN+rVV10_at_250_C": {"equation": "OH* + AcOH → OAc* + H₂O", "doubts": ["Some of these results are doubtful; see the notes after them."], "sort": "condensation of its O–H with the face's O–H group", "reaction_energy_with_the_by_product_in_the_gas_eV": {"r²SCAN+rVV10": -0.94, "rev-vdW-DF2": -0.86, "optB88-vdW": -0.93, "HSE06-D3(BJ)": -0.98, "spread": "0.12 eV (13%)"}, "vibrations": "calculated and estimated", "notes_on_the_results": {"doubts": ["No barrier was found on the path to its product, so its rate is an upper limit."]}}, "log10_rate_of_the_fastest_reaction_per_site_per_second": {"r²SCAN+rVV10": [5.5, 5.5], "rev-vdW-DF2": [5.5, 5.5], "optB88-vdW": [5.5, 5.5], "HSE06-D3(BJ)": [5.5, 5.5]}, "other_reactions": [{"equation": "AcOH → OAc* + H*, by O–H scission", "doubts": ["Some of these results are doubtful; see the notes after them."], "r²SCAN+rVV10": {"reaction_energy_eV": -1.83}, "notes_on_the_results": {"doubts": ["No barrier was found.", "At 250 °C its product mostly falls back.", "Its reaction energy is that of a lower form of the product, to which no way was calculated."]}}]}, "HfO₂": {"cell": "1.19 nm², 105 atoms before the gas, 1×1 k-points and 540 eV", "whole_molecule": {"held_by": "1 bond between its O and the face's Hf and 1 hydrogen bond between its H and the face's O", "shortest_distances_Å": {"its O to the face's Hf": 2.34, "its H to the face's O": 1.51}, "its_most_stretched_bond": "O–H, by 7%", "bader_charge_of_the_bound_molecule_e": -0.03, "binding_energy_eV": {"r²SCAN+rVV10": -1.33, "rev-vdW-DF2": -1.14, "optB88-vdW": -1.29, "HSE06-D3(BJ)": -1.31, "ωB97M-V": -1.31, "spread": "0.19 eV (14%)"}, "vibrations": "calculated", "desorption": {"log10_prefactor_per_second_at_250_C": 17.5, "log10_rate_constant_per_second": {"r²SCAN+rVV10": [2.5, 7.3], "rev-vdW-DF2": [4.8, 7.2, 8.9], "optB88-vdW": [3.0, 5.8, 7.7], "HSE06-D3(BJ)": [2.8, 5.6, 7.5], "ωB97M-V": [2.7, 5.6, 7.5]}}}, "fastest_reaction_by_r²SCAN+rVV10_at_250_C": {"equation": "OH* + AcOH → OAc* + H₂O", "sort": "condensation of its O–H with the face's O–H group", "lengths_at_its_top_Å": {"O–H, parting": 1.2, "H–O, forming": 1.23, "Hf–O, forming": 2.49}, "barrier_eV": {"r²SCAN+rVV10": 0.17, "rev-vdW-DF2": 0.2, "optB88-vdW": 0.23, "HSE06-D3(BJ)": 0.21, "ωB97M-V": 0.27, "spread": "0.10 eV (59%)"}, "reaction_energy_with_the_by_product_in_the_gas_eV": {"r²SCAN+rVV10": -0.66, "rev-vdW-DF2": -0.55, "optB88-vdW": -0.63, "HSE06-D3(BJ)": -0.63, "ωB97M-V": -0.67, "spread": "0.12 eV (18%)"}, "vibrations": "calculated and estimated", "log10_prefactor_per_second_at_250_C": 13.1}, "log10_rate_of_the_fastest_reaction_per_site_per_second": {"r²SCAN+rVV10": [5.5, 5.5], "rev-vdW-DF2": [5.5, 5.5], "optB88-vdW": [5.5, 5.5], "HSE06-D3(BJ)": [5.5, 5.5], "ωB97M-V": [5.5, 5.5]}, "other_reactions": [{"equation": "AcOH → OAc* + H*, by O–H scission", "r²SCAN+rVV10": {"reaction_energy_eV": -1.57}, "notes_on_the_results": {"doubts": ["No barrier was found.", "At 250 °C its product mostly falls back."]}}]}}, "inhibitor_layers": {"oxidised Co": {"form": "a layer of C₂H₃O₂ from AcOH, held by O–Co bonds, in place of some of the face's OH (AcOH + OH* → C₂H₃O₂* + H₂O)", "molecules_in_the_cell": 8, "molecules_per_nm2": 5.7, "height_Å": 3.0, "bonds_to_the_face": {"O–Co": {"for_each_molecule": 2.0, "mean_Å": 1.95}}, "share_of_the_face_hidden_from_above": 0.84, "widest_opening_from_above_Å": 1.4, "widest_opening_with_one_missing_Å": 4.0, "energy_of_adding_the_first_eV": {"r²SCAN+rVV10": -0.93, "rev-vdW-DF2": -0.84, "optB88-vdW": -0.92, "HSE06-D3(BJ)": -0.99, "spread": "0.15 eV (16%)"}}, "HfO₂": {"height_Å": 2.2, "bonds_to_the_face": {"C–Hf": {"for_each_molecule": 0.2, "mean_Å": 2.74}, "O–Hf": {"for_each_molecule": 2.4, "mean_Å": 2.26}}, "share_of_the_face_hidden_from_above": 0.95, "widest_opening_with_one_missing_Å": 1.4, "energy_of_adding_the_first_eV": {"r²SCAN+rVV10": -0.66, "rev-vdW-DF2": -0.55, "optB88-vdW": -0.63, "HSE06-D3(BJ)": -0.63, "ωB97M-V": -0.67, "spread": "0.12 eV (18%)"}, "loss_by_H₂O": {"equation": "C₂H₃O₂* + H₂O → AcOH + OH*", "doubts": ["Where a top has no imaginary vibration, its softest one is taken as the reaction's.", "Some of these results are doubtful; see the notes after them."], "reaction_energy_with_the_by_product_in_the_gas_eV": {"r²SCAN+rVV10": 0.88, "rev-vdW-DF2": 0.72, "optB88-vdW": 0.86, "ωB97M-V": 0.97}, "vibrations": "calculated", "log10_rate_per_molecule_per_second": {"r²SCAN+rVV10": [-5.6, -4.2, -3.2], "rev-vdW-DF2": [-6.4, -4.9, -3.8], "optB88-vdW": [-5.7, -4.3], "HSE06-D3(BJ)": [-6.5, -5.0, -3.9], "ωB97M-V": [-6.0, -4.5, -3.5]}, "notes_on_the_results": {"doubts": ["Another proposed path, which might be lower, came to nothing in DFT.", "Its top has no imaginary vibration among the atoms that were moved, so it's very flat, or needs more of the face to move.", "The layer is crowded, in that its weakest molecule gains 0.8 eV less than a lone one in r²SCAN+rVV10. Any one molecule's loss can relieve that, so a fast loss may only thin the layer."]}}, "notes_on_the_results": {"doubts": ["At 200 °C, with the inhibitor at 100 Pa and what it gives off at 0.1 Pa, this layer's free energy is about 0.3 eV a cell above that of a layer of 7 molecules, by r²SCAN+rVV10 and a lone molecule's thermal terms. So it would fill only with more of the inhibitor, or less of that gas."]}}}, "precursor_on_a_full_layer": {"oxidised Co": {"cell": "1.40 nm², with 160 atoms in the slab and its layer, 1×1 k-points and a cutoff of 540 eV", "not_searched": ["The layer leaves no site for exchange of its NMe₂ with the face's O–H."], "whole_molecule": {"held_by": "no bond or hydrogen bond, going by distances", "shortest_distances_Å": {"its H to an inhibitor's O": 2.3}, "bader_charge_of_the_bound_molecule_e": 0.01, "binding_energy_eV": {"r²SCAN+rVV10": -0.58, "rev-vdW-DF2": -0.4, "optB88-vdW": -0.74, "HSE06-D3(BJ)": -0.53, "spread": "0.34 eV (59%)"}, "vibrations": "estimated", "desorption": {"log10_rate_constant_per_second": {"r²SCAN+rVV10": ["at once", "at once", "at once"], "rev-vdW-DF2": ["at once", "at once", "at once"], "optB88-vdW": [11.6, 13.0, "at once"], "HSE06-D3(BJ)": ["at once", "at once", "at once"]}}}, "fastest_reaction_by_r²SCAN+rVV10_at_250_C": {"equation": "[C₂H₃O₂]* + Hf(NMe₂)₄ → NMe₂* + [C₂H₃O₂]Hf(NMe₂)₃*, where the inhibitor's group is in square brackets", "doubts": ["Some of these results are doubtful; see the notes after them."], "sort": "an attack at the O that anchors the inhibitor, with a ligand going to the face's Co", "lengths_at_its_top_Å": {"Hf–N, parting": 2.95, "Hf–O, forming": 2.1, "N–Co, forming": 1.94}, "barrier_eV": {"r²SCAN+rVV10": 1.38, "rev-vdW-DF2": 1.66, "optB88-vdW": 1.52, "HSE06-D3(BJ)": 1.74, "spread": "0.36 eV (26%)"}, "reaction_energy_eV": {"r²SCAN+rVV10": 0.05, "rev-vdW-DF2": 0.25, "optB88-vdW": -0.14, "HSE06-D3(BJ)": 0.38, "spread": "0.52 eV"}, "vibrations": "estimated", "log10_prefactor_per_second_at_250_C": 9.0, "notes_on_the_results": {"doubts": ["By r²SCAN+rVV10 at 250 °C its product mostly falls back, so its rate rests on the assumed further step, and would be higher if that is quicker.", "Its saddle wasn't followed down to the reactants and the products."]}}, "log10_rate_of_the_fastest_reaction_per_site_per_second": {"r²SCAN+rVV10": [-18.5, -18.3, -18.1], "rev-vdW-DF2": [-22.5, -20.3, -19.7], "optB88-vdW": [-16.8, -16.4, -16.5], "HSE06-D3(BJ)": [-22.5, -21.4, -20.7], "spread": [5.7, 5.0, 4.2]}}, "HfO₂": {"cell": "1.19 nm², with 145 atoms in the slab and its layer, 1×1 k-points and a cutoff of 540 eV", "whole_molecule": {"held_by": "bonding of its Hf to an inhibitor's O", "shortest_distances_Å": {"its Hf to an inhibitor's O": 2.33}, "height_of_its_Hf_above_the_undisturbed_layer's_highest_heavy_atom_Å": 1.8, "bader_charge_of_the_bound_molecule_e": 0.0, "binding_energy_eV": {"r²SCAN+rVV10": -1.04, "rev-vdW-DF2": -0.87, "optB88-vdW": -1.19, "HSE06-D3(BJ)": -1.01, "ωB97M-V": -1.14, "spread": "0.32 eV (31%)"}, "vibrations": "estimated", "desorption": {"log10_prefactor_per_second_at_250_C": 20.9, "log10_rate_constant_per_second": {"r²SCAN+rVV10": [9.7, 11.8, "at once"], "rev-vdW-DF2": [11.7, "at once", "at once"], "optB88-vdW": [7.9, 10.4, 12.1], "HSE06-D3(BJ)": [10.1, 12.2, "at once"], "ωB97M-V": [8.6, 10.9, 12.5], "spread": [3.8, null, null]}}}, "reactions": "The layer leaves no site for exchange of its NMe₂ with the face's O–H. The layer leaves no site for a reaction in which the face's O–H bond parts. The clean face's reaction Hf(NMe₂)₄ → Hf(NMe₂)₃* + NMe₂* wasn't searched here. The products of an attack at the O that anchors the inhibitor, with a ligand going to the face's Hf didn't keep their bonds as DFT relaxed them."}}, "precursor_on_a_layer_with_one_molecule_missing": {"oxidised Co": {"cell": "1.40 nm², with 155 atoms in the slab and its layer, 1×1 k-points and a cutoff of 540 eV", "whole_molecule": {"held_by": "no bond or hydrogen bond, going by distances", "shortest_distances_Å": {"its H to an inhibitor's O": 2.53}, "height_of_its_Hf_above_the_undisturbed_layer's_highest_heavy_atom_Å": 2.6, "bader_charge_of_the_bound_molecule_e": 0.01, "binding_energy_eV": {"r²SCAN+rVV10": -0.83, "rev-vdW-DF2": -0.7, "optB88-vdW": -1.06, "HSE06-D3(BJ)": -0.84, "spread": "0.36 eV (43%)"}, "vibrations": "estimated", "desorption": {"log10_prefactor_per_second_at_250_C": 19.1, "log10_rate_constant_per_second": {"r²SCAN+rVV10": [10.5, 12.1, "at once"], "rev-vdW-DF2": [12.1, "at once", "at once"], "optB88-vdW": [7.8, 10.0, 11.4], "HSE06-D3(BJ)": [10.5, 12.1, "at once"], "spread": [4.3, null, null]}}}, "fastest_reaction_by_r²SCAN+rVV10_at_250_C": {"equation": "O–H* + Hf(NMe₂)₄ → O–Hf(NMe₂)₃* + HNMe₂", "doubts": ["Some of these results are doubtful; see the notes after them."], "sort": "exchange of its NMe₂ with the face's O–H", "lengths_at_its_top_Å": {"O–H, parting": 1.2, "H–N, forming": 1.33, "Hf–O, forming": 2.13}, "barrier_eV": {"r²SCAN+rVV10": 1.3, "rev-vdW-DF2": 1.45, "optB88-vdW": 1.36, "HSE06-D3(BJ)": 1.68, "spread": "0.38 eV (29%)"}, "reaction_energy_with_the_by_product_in_the_gas_eV": {"r²SCAN+rVV10": -0.47, "rev-vdW-DF2": -0.38, "optB88-vdW": -0.74, "HSE06-D3(BJ)": -0.4, "spread": "0.36 eV (77%)"}, "desorption_barrier_of_the_by_product_eV": "The products lie under 0.1 eV higher apart than where the path ended, which may be a strained state.", "vibrations": "calculated and estimated", "log10_prefactor_per_second_at_250_C": 8.0, "notes_on_the_results": {"doubts": ["Other bonds changed too, or an inhibitor was pushed up, and the energies include that."]}}}}, "comparison": {"about": "These are calculated steps on ideal slabs, and no forecast of whether or where a film grows, even where the methods agree. A rule that we built on such steps called 22 of 50 published cases of selective deposition rightly (44%), where always saying “no selectivity” gets 25. What follows comes from the same states as the rates above. The precursor's uptake is how often an empty site gains it for at least a second. Where the bound molecule stays that long, every collision is assumed to count, less any that a calculated saddle before that state turns back. Otherwise it's the collisions times the chance of its likeliest reaction that leaves its central atom there. It has a range where a product can fall back or carry that atom off, or where the whole molecule, if it ignored its neighbours, would fill most sites but leaves within a second, as the further step that uses that state up takes a second or no time. Where r²SCAN+rVV10 has a by-product leave within that second, its calculated exit is the further step, and gives no range. By our own criterion the inhibitor stays where a lone molecule takes the layer's form within 100 s at 100 Pa, and then can't return to the gas within a second. A form that loses an H to a metal, or an acidic one to a bare metallic nitride's N or a metal's adsorbed O (whose hop to the metal is assumed), stays instead unless it's over 0.2 eV uphill in free energy, with that H adsorbed or gone as H₂ at 0.1 Pa, and always where we lack the H's energy. The layer is then taken to be complete, unless heat removes one of its molecules, or takes one over the top of a scission on a metal (other than a β hydrogen's), within a second, which may only thin it, and the precursor then has no rate. Nor has it where a form that wouldn't last crosses such a top, or loses one of two fragments other than H, sooner than it returns to the gas. Otherwise, where no form stays the surface is taken to be clean, though a few molecules may still break there, and where only another form does, whose layer wasn't calculated, the precursor has no rate. A layer is full by our own cut-off on what a further molecule gains, and a missing molecule's site is as it was before the inhibitor came. Further bonds, cross-links and reactions of a molecule's leftover ligands are left out, and only a few sorts of loss were searched. A form that has given off a by-product is assumed not to return, though on a hydroxylated oxide it might, by taking a neighbouring OH's proton.", "the_inhibitor's_fate": {"oxidised Co": {"note": "These leave out its decomposition, which has no calculated rate.", "r²SCAN+rVV10": ["stays", "stays", "stays"], "rev-vdW-DF2": ["stays", "stays", "stays"], "optB88-vdW": ["stays", "stays", "stays"], "HSE06-D3(BJ)": ["stays", "stays", "stays"]}, "HfO₂": {"note": "These leave out its decomposition, which has no calculated rate.", "r²SCAN+rVV10": ["stays but may not fill its layer", "stays but may not fill its layer", "stays but may not fill its layer"], "rev-vdW-DF2": ["stays but may not fill its layer", "stays but may not fill its layer", "stays but may not fill its layer"], "optB88-vdW": ["stays", "stays", "stays"], "HSE06-D3(BJ)": ["stays but may not fill its layer", "stays but may not fill its layer", "stays but may not fill its layer"], "ωB97M-V": ["stays but may not fill its layer", "stays but may not fill its layer", "stays"]}}, "at_250_C": {"the inhibitor": "By r²SCAN+rVV10, on oxidised Co the inhibitor stays, and on HfO₂ it stays but may not fill its layer. On oxidised Co no rate is given for the layer's loss by heat or H₂O. On HfO₂ the full layer's free energy is about 0.3 eV a cell above that of 7 of its 8 molecules, with its by-product at 0.1 Pa, so it may not fill. On HfO₂ no rate is given for the layer's loss by heat. The film's own surface is like HfO₂, so in this model further doses of the inhibitor would fare on the film as they do there."}}, "run_times": {"about": "Measured hours of all the calculations that this pair draws on, most of which other records share. A card is a GPU.", "programs": ["dft", "dft", "PET-MAD-S 1.6.0", "PET-OMat-S 1.0.0", "simple-dftd3 1.7"], "r²SCAN+rVV10": {"core_hours": 1032.39, "card_hours": 1.41}, "rev-vdW-DF2": {"core_hours": 72.46}, "optB88-vdW": {"core_hours": 55.99}, "HSE06-D3(BJ)": {"core_hours": 358.11, "card_hours": 0.47}, "ωB97M-V": {"core_hours": 29.81, "card_hours": 0.62}, "searches, and other runs": {"core_hours": 594.24, "card_hours": 0.38}}}